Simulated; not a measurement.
{"formula": "MgRh2O4", "space_group": "Fd-3m", "property": "quasiparticle band gap", "method": {"name": "G₀W₀ from r²SCAN, without phonons or spin–orbit coupling, but for the values that name the coupling", "program": "dft", "known_error": "In our tests on nine compounds of Fe, Co, Ni, Ru or Pt without moments, whose gaps are under 3 eV, G₀W₀ from r²SCAN missed the measured gap by 0.25 eV on average, and was usually too wide."}, "notes": ["For the gap with spin–orbit coupling, each band edge is moved as the coupling moves it in r²SCAN.", "Excitons absorb light below this gap: by some tens of meV in a covalent semiconductor, by up to several tenths of an eV in an oxide, and by 1 to 4 eV where molecular ions or separate groups, such as NO₂⁻ or VO₄³⁻, hold them.", "The DFT code gives the quasiparticle levels, and our own scripts extrapolate them in plane waves and k-points and interpolate them onto a denser mesh of k-points."], "caution": "The crystal's structure or ground state is in some doubt; see the notes after the results.", "structure": {"origin_choice": 2, "cell": {"a": 8.548}, "sites": [["Mg", "8a", 0.125, 0.125, 0.125], ["Rh", "16d", 0.5, 0.5, 0.5], ["O", "32e", 0.26, 0.26, 0.26]], "relaxed_in": "r²SCAN", "starting_structure": "a measured one from the Crystallography Open Database"}, "values": {"band_gap_eV": 2.86, "gap_type": "direct", "valence_top_at": "X", "conduction_bottom_at": "X", "least_direct_gap_eV": 2.86, "numerical_error_eV": 0.07, "quasiparticle_weight_at_valence_top": 0.73, "quasiparticle_weight_at_conduction_bottom": 0.76, "gap_between_the_same_states_in_r²SCAN_eV": 1.59, "gap_between_the_same_states_with_bare_exchange_eV": 11.9, "band_gap_with_spin_orbit_eV": 2.86, "least_direct_gap_with_spin_orbit_eV": 2.86}, "ground_state": {"method": "r²SCAN", "program": "dft", "energy_above_hull_meV_per_atom": 0, "band_gap_eV": 1.59, "magnetic_order": "none"}, "notes_on_the_results": {"notes": ["On 64 k-points, with the screening and the empty bands cut off at 100 eV, G₀W₀'s gap is an unconverged 2.55 eV. Extrapolating the mesh, from 16 and 64 points, changes that by +0.01 eV. Extrapolating the basis, by runs with harder PAW files and cutoffs of up to 260 eV on a coarser mesh, and by a remainder that is fitted to higher cutoffs in small cells, changes it by +0.30 eV. The numerical error is about ±0.07 eV, mostly from the basis.", "Spin–orbit coupling changes r²SCAN's gap by under 0.02 eV.", "The remaining notes are on the crystal's structure and ground state.", "Learned potentials relaxed some other structures of this formula and put them higher, and DFT didn't calculate them, so one may still be lower."]}, "run_times": {"this_property": ["G₀W₀@r²SCAN quasiparticle energies with their ground state, 6 runs (14 atoms): from 7 s (4 k-points, 423 bands, 100 eV screening cutoff) to 42 s (4 k-points, 1,554 bands, 260 eV screening cutoff) on 4 vCPUs (AMD EPYC), summing to 2.0 min.", "r²SCAN single point with band energies (14 atoms, 4×4×4 k-mesh, bands at 4 k-points): 6 s on 4 vCPUs (AMD EPYC).", "r²SCAN+SOC single point with band energies (14 atoms, 4×4×4 k-mesh, with a search for the band edges over many further k-points): 8 s on 16 vCPUs (AMD EPYC).", "Together these used 10 vCPU-minutes."]}}